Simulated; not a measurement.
{"formula": "Ba2TaAs3", "space_group": "Cmcm", "property": "relaxed structure and formation energy", "method": {"name": "r²SCAN+rVV10", "program": "dft", "known_error": "On compounds with a large volume per atom in our tests, it missed measured formation enthalpies by 0.06 eV per atom and volumes by 1.7% on average. Its competing phases and elements may have used any of our builds. Put on one zero, their energies agreed within 0.13 meV per atom in nine of ten, but about one magnetic run in fifty ended in another state."}, "notes": ["A learned potential took the relaxation's first steps, and DFT finished it. No distortion of lower symmetry was looked for, except any that an order of spins or orbitals brings, so the crystal may be unstable against one.", "The values with spin–orbit coupling rest on a further run, with no atom moved. All the others leave it out.", "The hull is built from a list of measured and predicted phases of these elements, in the same method. Most of those were relaxed by a learned potential and then loosely by DFT, which in a few left the potential's cell as it was.", "In our tests the cohesive energies of 22 transition metals missed by 0.4 eV per atom on average, and a compound carries its elements' errors in proportion.", "The states at the Fermi level are averaged over about 0.1 eV.", "A label such as As1 counts that element's sites, in the structure's order.", "The formation energy is relative to bcc Ba, bcc Ta and grey As."], "values": {"formation_energy_eV_per_atom": -1.107, "energy_above_hull_meV_per_atom": 0, "cohesive_energy_eV_per_atom": 4.77, "band_gap_eV": 0.0, "states_at_fermi_level_per_eV_per_atom": 0.31, "unenhanced_sommerfeld_coefficient_mJ_per_K2_per_mol_of_atoms": 0.74, "density_g_per_cm3": 6.67, "volume_Å3_per_atom": 28.21, "magnetic_order": "none", "formation_energy_with_spin_orbit_eV_per_atom": -1.108, "band_gap_with_spin_orbit_eV": 0.0, "states_at_fermi_level_with_spin_orbit_per_eV_per_atom": 0.31, "dimensions_of_bonding": 3, "is_polar": false, "nearest_neighbours_Å": {"Ta–As": 2.46, "Ba–As": 3.31}, "neighbours": {"Ba": "7 As (2 at 3.31, 2 at 3.35 and 3 at 3.44 Å)", "Ta": "5 As (1 at 2.46 and 4 at 2.59 Å) and 2 Ta at 3.26 Å [distorted TaAs₅ square pyramid]", "As1": "1 Ta at 2.46 Å and 6 Ba at 3.44 Å", "As2": "2 Ta at 2.59 Å (78° apart), 2 As at 2.88 Å and 4 Ba (2 at 3.31 and 2 at 3.35 Å)"}, "shortest_distances_of_other_pairs_Å": {"Ba–Ba": 3.75}, "lowest_mixture_of_other_formulas": [{"formula": "Ba5As4", "space_group": "Cmce", "share_of_atoms": 0.375, "formation_energy_eV_per_atom": -1.375, "structure_is_by_analogy": true}, {"formula": "TaAs", "space_group": "I4_1md", "share_of_atoms": 0.333, "formation_energy_eV_per_atom": -0.661, "structure_is_from": "the Materials Project"}, {"formula": "Ba3As4", "space_group": "Fdd2", "share_of_atoms": 0.292, "formation_energy_eV_per_atom": -1.213, "structure_is_by_analogy": true}], "energy_above_that_mixture_meV_per_atom": -17}, "structure": {"cell": {"a": 12.879, "b": 9.134, "c": 5.756}, "sites": [["Ba", "8g", 0.1458, 0.1691, 0.25], ["Ta", "4c", 0, 0.5843, 0.25], ["As", "4c", 0, 0.8534, 0.25], ["As", "8e", 0.3442, 0, 0]], "relaxed_in": "r²SCAN+rVV10", "before_relaxation": {"source": "a guess, made by putting other elements into another crystal's structure, and relaxing or resizing it with learned potentials", "space_group": "Cmcm", "cell": {"a": 12.68, "b": 9.097, "c": 5.964}, "sites": [["Ba", "8g", 0.1482, 0.1685, 0.25], ["Ta", "4c", 0, 0.5838, 0.25], ["As", "4c", 0, 0.8541, 0.25], ["As", "8e", 0.3443, 0, 0]]}}, "notes_on_the_results": {"notes": ["Through its 7 As, Ba shares faces with 3 Ba, edges with 6 Ba and 4 Ta, and corners with 6 Ba and 3 Ta. Through its 5 As, Ta shares edges with 8 Ba and 2 Ta, and corners with 6 Ba.", "Another structure of this formula, one built by analogy with a form of Ba₂VN₃, in space group Cmce, lies 19 meV per atom above the crystal.", "The relaxed crystal is itself among the listed phases, one built by analogy with a form of Ba₂TiAs₃.", "No lower state came from starting with parallel or opposed spins."]}, "run_times": {"relaxation_and_ground_state": ["The learned potential PET-MAD, first guess at the structure, which DFT may not use (12 atoms): 12 s on 4 vCPUs (AMD EPYC).", "r²SCAN+rVV10 single point, 4 runs (12 atoms): from 11 s (90 k-points, light settings) to 22 s (32 k-points, spin-polarised) on 4 vCPUs (AMD EPYC), summing to 67 s.", "r²SCAN+rVV10 single point, 8 runs: from 10 s (12 atoms, 90 k-points, spin-polarised, light settings) to 22 s (24 atoms, 48 k-points, spin-polarised, light settings) on 16 vCPUs (AMD EPYC), summing to 2.0 min.", "r²SCAN+rVV10 relaxation (12 atoms, 120 k-points, 9 steps): 22 s on 16 vCPUs (AMD EPYC).", "r²SCAN+rVV10 single point with band energies (12 atoms, 175 k-points, bands at 137 k-points): 20 s on 16 vCPUs (AMD EPYC).", "r²SCAN+rVV10 single point with density of states (12 atoms, 75 k-points, 600-point k-mesh for the density of states): 14 s on 16 vCPUs (AMD EPYC).", "r²SCAN+rVV10+SOC single point with density of states (12 atoms, 75 k-points, 600-point k-mesh for the density of states): 43 s on 16 vCPUs (AMD EPYC).", "Together these used 64 vCPU-minutes."]}}